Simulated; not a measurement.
{"formula": "Y6Ag2C", "space_group": "P2_1/c", "property": "magnetic ground state among collinear orders", "method": {"name": "r²SCAN", "program": "dft", "known_error": "On metals with no moment on V to Ni or in an f shell in our tests, it told rightly whether a magnet has a net moment or is an antiferromagnet in 4 of 7, gave moments to 7 of 18 that have no magnetic order, and made weak magnets' moments several times too large. Its competing phases and elements may have used any of our builds. Put on one zero, their energies agreed within 0.13 meV per atom in nine of ten, but about one magnetic run in fifty ended in another state."}, "structure": {"cell": {"a": 6.826, "b": 7.032, "c": 11.818, "beta": 124.86}, "sites": [["Y", "4e", 0.1441, 0.0144, 0.2424], ["Y", "4e", 0.2565, 0.7241, 0.0508], ["Y", "4e", 0.3286, 0.2108, 0.0506], ["Ag", "4e", 0.2699, 0.047, 0.7497], ["C", "2a", 0, 0, 0]], "relaxed_in": "r²SCAN", "starting_structure": "a calculated one from the Alexandria database"}, "values": {"magnetic_order": "none", "kind_of_order_is_decided_in_this_method": true, "net_moment_μB_per_formula_unit": 0.0}, "ground_state": {"method": "r²SCAN", "program": "dft", "energy_above_hull_meV_per_atom": 1}, "notes_on_the_results": {"notes": ["No lower state came from starting with parallel or opposed spins."]}}